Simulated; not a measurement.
{"step": "RuCl2(CO)3* + Si* → RuCl(CO)3* + SiCl*", "covered_by": "Si*, 20 in the cell, or 12.6 a nm²", "face": "Ru(0001)", "about": "Part of a network of reactions for the thermal atomic layer deposition of Ru on itself. The slab was cut from the crystal at rev-vdW-DF2's lattice (a = 2.711, c = 4.276 Å), and is 6.4 Å thick, with its lowest 50% of atoms held. In rev-vdW-DF2's tests of this slab with Cl, CO and an adatom, a finer k-mesh than the energies' moved an energy of adsorption by up to 0.01 eV (0.5%), a wider cell (where the site was the same) by 0.01 eV (0.6%), and more held layers by 0.07 eV (3.3%), where the percentages are of those energies' mean size.", "method": "Plane-wave PAW DFT in our DFT code. rev-vdW-DF2 made the structures and vibrations, from starts that learned potentials proposed, and r²SCAN+rVV10, optB88-vdW and RPBE are single points on those structures. optB88-vdW is close kin to rev-vdW-DF2, so their agreement shows little. RPBE has no dispersion, so it binds large fragments too weakly, to the slab and to each other. A star marks what is adsorbed. Energies are electronic, with no zero-point energy unless they say so. PET-MAD ran with D3 dispersion. The slab is Ru100, with its lowest 50 atoms held, in a cell of 1.59 nm² by 27.5 Å, with a dipole correction. Its k-mesh is 2×2 shifted for structures and 3×3 shifted for energies, which are extrapolated from a Gaussian smearing of 0.2 eV. Each energy had a search for lower electronic states. rev-vdW-DF2's also tested for a magnet, and the other methods have spin only where it found one. In a bond or a structure the slab's atoms are marked (s) and the layer's (l), and z is from the slab's highest atom under the layer alone. Atoms count as bonded within 1.22 times the sum of their covalent radii plus 0.1 Å, and hollows of different stacking aren't told apart. Wavenumbers are with the slab held still, so by the reduced mass the stretch of a bond to one of its atoms is too low, by up to about half where that atom is much the lighter. The layer is held still too, so the stretch of a heavy atom's bond to one of its light atoms can be several times too low. The layer serves as the surface. Its atoms stay near their places in the lowest arrangement found in which all touch the slab, and none of the slab's moves by over about 1.8 Å. Each energy is taken against that layer alone. Whatever the equation names is added to the whole layer. Whether such a layer would form, or last at a process's temperature, isn't tested here. Each reactant and product is at its lowest found, in a cell of its own with the whole layer.", "the_layer_alone_in_rev-vdW-DF2": {"copies_by_their_bonds": {"Si to 3 Ru": 17, "Si to 2 Ru": 3}, "contacts_of_bonding_length_between_copies": {"Si–Si": 27}}, "search": "The learned potential PET-MAD began 18 scans and 40 guesses with the bonds half made, and refined the lowest. Another search began from a low pose of RuCl2(CO)3* that DFT had relaxed. DFT tried only the lowest few paths, and a lower one may exist. Moves between sites are taken to be faster than the step.", "known_errors": ["Against 15 barriers of small molecules on Ru, Rh, Ir and NiAl, derived from measurements (three are those of functionals that match molecular beams, one of them RPBE), the mean absolute error was 0.41 eV (46% of the mean size) in rev-vdW-DF2, 0.50 (55%) in r²SCAN+rVV10, 0.35 (39%) in optB88-vdW and 0.16 (18%) in RPBE. On average rev-vdW-DF2 put the 7 from the gas 0.56 eV (77%) too low, the 5 splittings on the surface 0.29 eV (31%) too low and the 3 recombinations 0.28 eV (22%) too high. In rev-vdW-DF2, 29 differences between them of over 0.2 eV (0.87 on average) were 58% off, and 86% had the right sign. So rev-vdW-DF2 missed our pass mark (0.2 eV and 25%, with differences under 50% off and 85% right in sign). RPBE met it. Trends between faces are barely tested. No measured case had a halogen, a precursor or a large ligand, or was on Mo or a silicide.", "In all 26 whole reactions that were checked against tabulated enthalpies (of metal halides, carbonyls and RuO₄), all four methods put the way from the gaseous precursor to the film too far uphill, by a mean 1.6 to 1.9 eV a molecule (47% to 57% of the mean size). Their spread doesn't show this error, and how it's shared among the steps is unknown.", "That check is of clean faces. Among spectators only two values were checked, water's binding among O on Ru and CO's barrier to burning among O on Rh (with 0.44 of a layer, against the measured 0.5), and the mean absolute error was 0.18 eV (20% of the mean size) in rev-vdW-DF2, 0.33 (37%) in r²SCAN+rVV10, 0.18 (21%) in optB88-vdW and 0.27 (30%) in RPBE. These are too few for a pass.", "A lower arrangement may exist. A fragment that is no step's reactant has seldom had such a start.", "Of 161 random states and tops on covered faces, a search twice as long from another seed found one lower by over 0.1 eV for 29 (18%), by 1.12 eV at most, and only a higher one for 25. It found one for 1 of the 2 that had none.", "In 14 random cases with no spin in the narrower cells, VASP's r²SCAN+rVV10 gave the saddles' heights over their two ends within 0.008 eV of this program's on average (1.0% of their mean size), and 0.04 eV at worst."], "outcome": "The top is a saddle that was converged on DFT's forces, with a negative curvature along its mode. DFT relaxations from its two sides gave the structures before and after it. Those could stop at 0.05 eV/Å, so either may be a shelf and no true minimum.", "top_above_the_reactants_eV": {"covered": {"rev-vdW-DF2": 0.89, "r²SCAN+rVV10": 1.21, "optB88-vdW": 0.84, "RPBE": 0.96, "range": "0.37 eV, 38% of their mean size (0.37 eV without RPBE)"}}, "rates": {"about": "By transition-state theory, at kT/h over the highest in free energy of the top and the two sides, with no tunnelling, diffusion or count of equivalent paths. Where two fragments meet, a constant is per site, and is to be multiplied by both coverages. The adsorbate's atoms vibrate harmonically on a rigid slab, with imaginary modes and those under 50 cm⁻¹ raised to that, which understates the entropy of what is loosely bound. They leave out the layer's own vibrations and the entropy of its arrangements. The products apart have no energy here, so no rise to them is counted.", "°C": [200, 300, 400], "forward": {"rev-vdW-DF2_zero_point_change_to_the_top_eV": -0.01, "rev-vdW-DF2_prefactor_over_the_top_at_300_°C_per_s": "1.9e+12", "log10_rate_constant_per_s": {"rev-vdW-DF2": [2.9, 4.5, 5.7], "r²SCAN+rVV10": [-0.5, 1.7, 3.3], "optB88-vdW": [3.4, 5.0, 6.1], "RPBE": [2.2, 3.9, 5.2], "range": [3.9, 3.3, 2.8], "range_without_RPBE": [3.9, 3.3, 2.8]}}}, "in_rev-vdW-DF2": {"apart": {"RuCl2(CO)3*": "Ru to 1 Si; C to 1 Si; Cl to 1 Si (×2)", "Si*": "Si to 1 Ru and 3 Si"}, "along_the_path": {"before": {"eV_against_the_top_on_the_structures_mesh": -0.07, "parting_Ru1–Cl8_Å": 2.65, "forming_Cl8–Si10_Å": 3.36, "bonded": "Ru to 1 Si; C to 1 Si; Cl to 1 Si (×2); Si to 1 Ru and 3 Si"}, "top": {"eV_against_the_top_on_the_structures_mesh": 0.0, "parting_Ru1–Cl8_Å": 2.51, "forming_Cl8–Si10_Å": 3.02, "bonded": "Ru to 1 Si; C to 1 Si; Cl to 1 Si; Si to 3 Si"}, "after": {"eV_against_the_top_on_the_structures_mesh": -0.64, "parting_Ru1–Cl8_Å": 4.7, "forming_Cl8–Si10_Å": 2.08, "bonded": "Ru to 1 Si; C to 1 Si; Cl to 1 Si; Si to 3 Si"}}, "at_the_top": {"bonds_to_the_slab_Å": {"Ru1–Si(l)": [2.54], "C4–Si(l)": [2.0], "Cl9–Si(l)": [2.17], "Si10–Si(l)": [2.34, 2.38, 2.4]}, "own_bonds_Å": {"Ru1–C2": 1.93, "C2–O3": 1.15, "Ru1–C4": 2.04, "C4–O5": 1.21, "Ru1–C6": 1.85, "C6–O7": 1.16, "Ru1–Cl8": 2.51, "Ru1–Cl9": 2.57}, "bader_charge_e": -1.19, "bader_charges_e": {"Ru1": 0.73, "C2": 1.0, "O3": -1.09, "C4": 0.31, "O5": -1.09, "C6": 0.95, "O7": -1.11, "Cl8": -0.58, "Cl9": -0.67, "Si10": 0.35}, "work_function_eV": {"the_layer_alone": 4.98, "with_it": 5.41}, "wavenumbers_cm-1": "24i 48 51 57 71 81 91 99 106 123 140 186 218 230 243 267 273 287 348 409 436 446 490 515 548 566 619 1640 1973 2044"}}, "notes": ["The equation's Si* is a further atom on the whole layer, which is often bound more weakly than the layer's own, and its coverage isn't the layer's. Handing the same piece to the layer's own atoms is another step, the plain splitting.", "Some of the clean face's values are from a cell of another width.", "The clean face's top is no saddle."], "doubts": ["Some of these results are doubtful; see the notes after them."], "notes_on_the_results": {"doubts": ["RuCl2(CO)3* moves distant atoms of the slab or the layer by up to 0.64 Å, so its energy may include a change of the face itself.", "In rev-vdW-DF2 2 of 4 starts of RuCl2(CO)3* didn't stay as they were. The lowest of those left the surface or changed its bonds, 0.21 eV above the given state.", "On PET-MAD 12 of 112 starts of RuCl2(CO)3* broke up, so it may split as it lands. Its state is only the lowest that stayed whole.", "In rev-vdW-DF2 1 of 5 starts of RuCl2(CO)3* on the clean face didn't stay as they were. The lowest of those became RuCl(CO)3* + Cl*, 0.22 eV below the given state, which may be short-lived.", "On PET-MAD 61 of 112 starts of RuCl2(CO)3* on the clean face broke up, so it may split as it lands. Its state is only the lowest that stayed whole."]}, "run_times": ["a search for a fragment's layers with the learned potential PET-MAD (137 atoms): 3,958 s on 16 vCPUs (AMD EPYC).", "anneals by molecular dynamics, and relaxations with a learned potential, and not DFT (120 atoms): 50 s on one shared H100.", "relaxations with a learned potential, and not DFT (120 atoms): 1 s on one shared H100.", "rev-vdW-DF2 relaxation of a slab in our DFT code, 4 runs (120 atoms): 165 to 324 s each on 16 vCPUs (AMD EPYC, Intel Xeon).", "rev-vdW-DF2 single point on a slab in our DFT code, with a search for lower electronic states, 2 runs (120 atoms): 99 to 1,094 s each on 16 vCPUs (AMD EPYC, Intel Xeon).", "a search for a fragment's poses with the learned potential PET-MAD (129 atoms): 2,081 s on 16 vCPUs (Intel Xeon).", "a search for a step's saddles with the learned potential PET-MAD, 2 runs (130 atoms): 3,577 to 5,247 s each on 16 vCPUs (Intel Xeon).", "rev-vdW-DF2 search for a saddle and its ends in our DFT code, with the learned potential PET-MAD choosing the steps, 2 runs (130 atoms): 4,695 to 5,647 s each on 16 vCPUs (AMD EPYC, Intel Xeon).", "a run of our DFT code that needed more memory, 2 runs (120 to 130 atoms): 398 to 2,661 s each on 16 vCPUs (AMD EPYC, Intel Xeon).", "rev-vdW-DF2 single point on a slab in our DFT code, with a search for lower electronic states, 2 runs (120 to 130 atoms): 503 to 602 s each on 32 vCPUs (AMD EPYC).", "r²SCAN+rVV10 single point on a slab in our DFT code, with a search for lower electronic states, 2 runs (120 to 130 atoms): 501 to 539 s each on 16 vCPUs (AMD EPYC).", "optB88-vdW single point on a slab in our DFT code, with a search for lower electronic states, 2 runs (120 to 130 atoms): 139 to 244 s each on 16 vCPUs (AMD EPYC, Intel Xeon).", "RPBE single point on a slab in our DFT code, with a search for lower electronic states, 2 runs (120 to 130 atoms): 117 to 197 s each on 16 vCPUs (AMD EPYC, Intel Xeon).", "rev-vdW-DF2 force constants of an adsorbate by finite differences in our DFT code, 2 runs (130 atoms): 1,493 to 1,561 s each on 16 vCPUs (Intel Xeon)."]}